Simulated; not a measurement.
{"property": "core-level binding energies and their shifts (XPS)", "surface": "bare NiSi(010), in the setting Pnma, whose b is the shortest axis", "species": "NF3 (nitrogen trifluoride), adsorbed whole. Its N is bonded to 1 Ni of the surface.", "structure_from": "r²SCAN+rVV10 in our DFT code relaxed it, after a search with a learned potential. It's the lowest structure found in which the adsorbate stays whole, but the search also met a lower product of a reaction. In that functional it lies at -0.45 eV from the clean slab and the free adsorbate.", "series": ["Core levels after adsorption of fluorinating gases on bare NiSi(010), in the setting Pnma, whose b is the shortest axis, changing the gas", "Core levels after adsorption of the compounds MF3 on bare NiSi(010), in the setting Pnma, whose b is the shortest axis, changing the central atom M", "Core levels after adsorption of NF3 on bare silicides and aluminides, changing the compound"], "slab": "The slab was cut from the bulk crystal, with 5 atomic layers. The lowest 2 are held at the bulk's places. Here its cell has 40 Ni, 40 Si, N and 3 F in all, on 1.13 nm², which makes 0.89 of the added species per nm². This five-layer slab takes a (1×2) distortion of up to 0.5 Å, which is calculated and not a measured one, and an adsorbate can change it. The clean face is metastable, as a rearranged form of a slab of 80 atoms lies about 0.1 eV lower in r²SCAN+rVV10.", "definition": "A binding energy is the energy that takes one electron out of that atom's core shell, with the other electrons relaxed and the nuclei held, as in the main line of an X-ray photoelectron spectrum (XPS). It counts from the Fermi level. For a shift from a gas, the clean face's work function is added. A shift is this line less the other, so that a positive one is a higher binding energy. Its initial-state part is the change in the depth of the shell's Kohn–Sham level without a hole, and its final-state part is the rest, which is negative where the hole is better screened. Satellites, multiplets and vibrations are left out.", "method": "Plane-wave PAW DFT in VASP 6.6.1, in r²SCAN, RPBE and PBEsol, all on that one structure, with a cutoff of 450 eV, real-space projectors, Gaussian smearing of 0.15 eV, a shifted 3×3 mesh, and the Coulomb kernel cut off across the vacuum. The PAW files are Ni, Si_GW, N_GW and F. Each energy is the difference of two self-consistent total energies, with and without the hole (ΔSCF). The hole is spherical and has no spin, and the rest of the core is frozen. The runs have no spin. The electron goes to the Fermi level. Our own classical correction, for a charge and its mirror image with the calculated dipole, takes out the repulsion of the hole's periodic images. Charges are Bader's, from critic2, and count the hole's own. They're only a rough guide to a shift, since a hole makes its atom's basin swell, and the border between two atoms of one element moves easily. So a species' gain of Bader electrons overstates what the hole draws from the slab, most of all where its atom is bonded to the surface. A bond here is a distance within about 0.4 Å of the sum of two covalent radii.", "scale": "The calculation gives only differences, so each functional is made to match one measured line of each element, which no shift depends on: N 1s at 405.52 eV in NH3 gas (as given by Jana and Herbert, 2023); F 1s at 694.31 eV in HF gas (as given by Beach, 1985); Ni 2p3/2 at 852.8 eV from the Fermi level in NiAl (as given by Hsu et al., 1988); Si 2p3/2 at 107.1 eV in SiH4 gas (our estimate from the 107.3 eV that Ozaki et al., 2016 give for Si 2p, which we take for the doublet's centre).", "known_errors": "Our lab check was on faces of metals, clean and with atoms or small molecules. r²SCAN missed 19 measured shifts of the substrate's own top atoms by 0.07 eV on average, or 20% of their mean size (RPBE by 0.06 eV and PBEsol by 0.06 eV), and by 0.1 at most, and had the right sign in 15 of the 15 of 0.2 eV or more. It missed 34 binding energies by 0.20 eV on average, or 0.05% (RPBE by 0.26 eV and PBEsol by 0.27 eV), and by 0.7 at most. In a change of those from one species or surface to another it missed by 0.29 eV, or 23% of the changes' mean size. That met our own marks. It had no case like this one, with such a species on this sort of substrate, so these values' errors may be larger. The scale of Ni is set in a metallic crystal, and carries over to other materials less well. On such scales r²SCAN's binding energies of gases were off from measurements by -0.1 to +0.1 eV for Sn, -1.2 to -0.3 eV for Ti, -1.1 to -0.3 eV for Cr, +0.3 to +0.4 eV for Fe and +0.2 to +0.9 eV for Co (at most 0.3%), and no other element was tested. A distance between such a line and another element's has that error too, and shifts between like compounds should be surer. On the molecules by which we chose the PAW files, r²SCAN's shifts differed on average from those of all-electron PySCF, whose whole core relaxes, by 0.04 eV for N (1%; 8 molecules; 0.02 eV in the final-state part alone), 0.03 eV for F (3%; 8 molecules; 0.01 eV in the final-state part alone), 0.08 eV for Ni (8%; 3 molecules; 0.23 eV in the final-state part alone) and 0.18 eV for Si (7%; 6 molecules; 0.11 eV in the final-state part alone). In tests on Al, Cu or Ru, a line moved by 0.02 eV on average and 0.07 at most with the holes twice as far apart, at the same coverage (6 holes, in PBEsol); by 0.01 eV on average and 0.02 at most with a finer k-mesh (6 holes, in PBEsol); by 0.04 eV on average and 0.14 at most with a cutoff of 600 eV and exact projectors (6 holes, in r²SCAN). At the top of a tall species the holes' distance moved one by 0.11 eV. No thicker slab of a metal was tested. No shift of a surface species from a free molecule was checked against measurements, and such a one also has the error of the face's vacuum level. The lines are for this coverage, and include the field of the species in the other cells. In three PBEsol tests outside metals, a quarter of the coverage moved a line by 0.14 to 0.37 eV, or 14 to 27% of the species' change to the vacuum level. A line also depends on its structure: bonds 0.02 Å shorter moved one molecule's Hf 4f by 0.22 eV.", "substrate": {"about": "Its own lines are of a hole in a supercell of 96 atoms of the bulk crystal, at the slab's calculated lattice. The scales' crystals have lattices of their own, so even a pure metal's line can differ a little from the one that sets its scale.", "binding_energy_eV": {"Ni 2p3/2": {"r²SCAN": 853.74, "RPBE": 853.68, "PBEsol": 853.66}, "Si 2p3/2": {"r²SCAN": 99.57, "RPBE": 99.68, "PBEsol": 99.77}}, "clean_face's_work_function_eV": {"r²SCAN": 4.72, "RPBE": 4.54, "PBEsol": 4.73}, "work_function_with_the_species_in_r²SCAN_eV": 4.57}, "lines": [{"line": "N 1s", "atom": "N1", "which_is": "N in NF3, bonded to 3 F, and to Ni of the surface", "atoms_like_it_with_itself": 1, "bond_lengths_ang": {"F": [1.38, 1.39, 1.39], "surface Ni": [2.04]}, "height_over_the_clean_face's_outermost_heavy_atom_ang": 2.2, "binding_energy_eV": {"r²SCAN": 405.38, "RPBE": 405.01, "PBEsol": 405.17}, "shifts": [{"from": "free NF3's N bonded to 3 F", "eV": {"r²SCAN": -4.11, "RPBE": -4.33, "PBEsol": -4.22}, "initial-state_part_in_r²SCAN_eV": 1.13, "final-state_part_in_r²SCAN_eV": -5.24}], "in_r²SCAN": {"bader_charge_without_and_with_the_hole_e": [0.77, 0.34], "species'_gain_of_bader_electrons_with_the_hole": 1.02, "correction_for_the_hole's_images_already_included_eV": 0.0}}, {"line": "F 1s", "atom": "F2", "which_is": "F in NF3, bonded to N", "atoms_like_it_with_itself": 3, "bond_lengths_ang": {"N": [1.39]}, "height_over_the_clean_face's_outermost_heavy_atom_ang": 3.0, "binding_energy_eV": {"r²SCAN": 686.48, "RPBE": 686.36, "PBEsol": 686.42}, "shifts": [{"from": "free NF3's F bonded to N", "eV": {"r²SCAN": -3.59, "RPBE": -3.69, "PBEsol": -3.62}, "initial-state_part_in_r²SCAN_eV": 0.56, "final-state_part_in_r²SCAN_eV": -4.15}], "in_r²SCAN": {"bader_charge_without_and_with_the_hole_e": [-0.29, 0.13], "species'_gain_of_bader_electrons_with_the_hole": 0.8, "range_of_the_like_atoms'_initial-state_shifts_from_this_one_eV": [-0.02, 0.06], "correction_for_the_hole's_images_already_included_eV": -0.02}}, {"line": "Ni 2p3/2", "atom": "Ni3", "which_is": "surface Ni bonded to 4 Si, and to N of the species", "atoms_like_it_with_itself": 1, "bond_lengths_ang": {"Si": [2.25, 2.27, 2.33, 2.36], "species N": [2.04]}, "height_over_the_clean_face's_outermost_heavy_atom_ang": 0.2, "binding_energy_eV": {"r²SCAN": 853.02, "RPBE": 852.98, "PBEsol": 853.0}, "shifts": [{"from": "the substrate's own line", "eV": {"r²SCAN": -0.72, "RPBE": -0.69, "PBEsol": -0.66}, "initial-state_part_in_r²SCAN_eV": -0.68, "final-state_part_in_r²SCAN_eV": -0.04}], "in_r²SCAN": {"bader_charge_without_and_with_the_hole_e": [-0.32, 0.04], "correction_for_the_hole's_images_already_included_eV": 0.0}}], "agreement_of_the_functionals": {"shifts_whose_sign_they_agree_on": 3, "shifts_whose_sign_they_disagree_on": 0, "their_mean_span": "0.13 eV, or 5% of the shifts' mean size"}, "clean_face's_top_atoms'_binding_energies_in_r²SCAN_eV": ["Ni bonded to 4 Si, 0.0 Å deep: 852.90", "Ni bonded to 5 Si, 0.1 Å deep: 852.82", "Ni bonded to 6 Si, 1.4 Å deep: 853.49", "Ni bonded to 6 Si, 2.0 Å deep: 853.55"], "structure": {"about": "In Å, with z along the outward normal. The atoms with lines are numbered, and the rest of the species and the slab's nearest atoms follow.", "cell_ang": [[10.179, 0.0, 0.0], [0.0, 11.095, 0.0], [0.0, 0.0, 20.0]], "atoms": ["N1 0.00 0.00 0.00", "F2 1.08 -0.21 0.85", "Ni3 0.35 -0.41 -1.97", "F -0.36 1.31 0.32", "F -0.99 -0.72 0.64", "Si 1.28 -1.28 -3.82", "Si 2.04 1.08 -2.26", "Si -1.07 0.51 -3.58", "Si -0.41 -2.63 -2.23", "Ni -2.17 -1.09 -2.30", "Ni 2.93 -1.06 -2.30", "Ni 0.46 2.21 -3.57", "Ni 0.39 0.14 -5.43", "Si -0.50 3.87 -2.17"]}, "run_times": ["the ground state of a slab in VASP, in PBEsol and then RPBE and then r²SCAN (84 atoms): 1,482 s on 16 vCPUs (AMD EPYC).", "a core hole of a slab in VASP, in PBEsol and then RPBE and then r²SCAN, 3 runs (84 atoms): 1,533 to 1,855 s each on 16 vCPUs (AMD EPYC)."]}